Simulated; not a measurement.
{"formula": "Li2CoOF3", "space_group": "P4_1", "property": "electric field gradients and quadrupole couplings", "method": {"name": "r²SCAN+U (U = 2.3 eV on Co)", "program": "dft", "known_error": "In our tests on 74 crystals, none a known magnet or with a U, 83 quadrupole couplings lay typically 10% from the measured ones, but small ones can be far off, and in four salts with nearly degenerate d orbitals Fe's Mössbauer splittings were mostly 1.6 to 3 times too large."}, "notes": ["The gradients are for atoms at rest. Vzz is the tensor's principal value of largest size. A coupling is the size of eQVzz/h, for the isotope's tabulated quadrupole moment Q (Stone, IAEA, INDC(NDS)-0833, 2021). A site's number counts its element's sites in the structure's order.", "The gradients are those of the magnetic state, whose order, uneven filling of the orbitals or slight distortion can give a site a gradient or an asymmetry that the structure's symmetry forbids. Where it makes a site's atoms differ, the largest is given. An NQR line leaves out the hyperfine field of that order, which would split it.", "The remaining notes are on the crystal's structure and ground state.", "In our tests on five chlorides and bromides, the gap in r²SCAN with a U was up to 1.5 eV too narrow. We have tested no fluoride, whose gap may be several eV too narrow.", "r²SCAN+U can choose the wrong magnetic order, or give one to a crystal that really has none."], "caution": "Some of these results are doubtful; see the notes after them.", "values": {"sites": {"Li1": {"Vzz_1e21_V_per_m2": 0.068, "asymmetry": 0.92, "isotope": "7Li", "quadrupole_coupling_size_MHz": 0.066, "highest_NQR_line_MHz": 0.037}, "Li2": {"Vzz_1e21_V_per_m2": 0.041, "asymmetry": 0.41, "isotope": "7Li", "quadrupole_coupling_size_MHz": 0.04, "highest_NQR_line_MHz": 0.02}, "Co": {"Vzz_1e21_V_per_m2": 10.5, "asymmetry": 0.58, "Vzz_axis": "towards a neighbouring O", "isotope": "59Co", "quadrupole_coupling_size_MHz": 106, "highest_NQR_line_MHz": 22.0}, "O": {"Vzz_1e21_V_per_m2": 3.37, "asymmetry": 0.54, "isotope": "17O", "quadrupole_coupling_size_MHz": 2.09, "highest_NQR_line_MHz": 0.596}, "F1": {"Vzz_1e21_V_per_m2": 5.66, "asymmetry": 0.4}, "F2": {"Vzz_1e21_V_per_m2": 5.26, "asymmetry": 0.24}, "F3": {"Vzz_1e21_V_per_m2": -3.86, "asymmetry": 0.17}}}, "structure": {"cell": {"a": 5.79, "c": 8.474}, "sites": [["Li", "4a", 0.0023, 0.239, 0], ["Li", "4a", 0.2435, 0.2579, 0.3742], ["Co", "4a", 0.2573, 0.4799, 0.737], ["O", "4a", 0.2658, 0.528, 0.5146], ["F", "4a", 0.0048, 0.2475, 0.7555], ["F", "4a", 0.0277, 0.7328, 0.749], ["F", "4a", 0.2436, 0.4881, 0.9885]], "relaxed_in": "r²SCAN+U (U = 2.3 eV on Co)", "starting_structure": "a calculated one from the Materials Project"}, "ground_state": {"method": "r²SCAN+U", "program": "dft", "energy_above_hull_meV_per_atom": 93, "magnetic_order": "antiferromagnetic", "kind_of_order_is_decided_in_this_method": false}, "notes_on_the_results": {"notes": ["By Löwdin's projections, Co's d orbitals hold 6.88 electrons, and dxy + dx²−y² − (dxz + dyz)/2 − dz² is +0.61, with z along the axis of Vzz. These counts move charge from anions to cations, so they compare only between sites with like neighbours, and to about 0.03 electron. A positive imbalance makes Vzz more positive, but uneven p orbitals, which aren't counted, often outweigh it.", "Where the asymmetry is near 1, Vzz's sign and axis say little.", "The remaining notes are on the crystal's structure and ground state.", "Another structure of this formula, one from the Materials Project in space group C2/m, lies 7 meV per atom below the crystal.", "The electrons with a U may settle in several states, and this is the lowest that a search found in this cell."]}, "run_times": {"this_property": ["r²SCAN+U single point with electric field gradients (56 atoms, 96 k-points, spin-polarised): 1.9 min on 16 vCPUs (Intel Xeon).", "r²SCAN+U single point (56 atoms, 96 k-points, spin-polarised): 2.4 min on 16 vCPUs (Intel Xeon).", "Together these used 69 vCPU-minutes."]}}